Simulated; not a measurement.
{"formula": "Cs3TeO3F3", "space_group": "R3", "property": "relaxed structure and formation energy", "method": {"name": "r²SCAN", "program": "dft", "known_error": "On oxides and halides in our tests, it missed measured formation enthalpies by 0.07 eV per atom and volumes by 1% on average. Its competing phases and elements may have used any of our builds. Put on one zero, their energies agreed within 0.13 meV per atom in nine of ten, but about one magnetic run in fifty ended in another state."}, "notes": ["A learned potential took the relaxation's first steps, and DFT finished it. No distortion of lower symmetry was looked for, except any that an order of spins or orbitals brings, so the crystal may be unstable against one.", "The values with spin–orbit coupling rest on a further run, with no atom moved. All the others leave it out.", "The hull is built from a list of measured and predicted phases of these elements, in the same method. Most of those were relaxed by a learned potential and then loosely by DFT, which in a few left the potential's cell as it was.", "A label such as Cs1 counts that element's sites, in the structure's order.", "The formation energy is relative to bcc Cs, trigonal Te, O₂ molecules and F₂ molecules.", "Our list of phases has no other structure of this formula, so none was compared.", "The gap in r²SCAN is typically 20 to 30% too narrow, by our tests."], "values": {"formation_energy_eV_per_atom": -2.143, "energy_above_hull_meV_per_atom": 0, "cohesive_energy_eV_per_atom": 3.69, "band_gap_eV": 3.65, "gap_is_direct": true, "least_direct_gap_eV": 3.65, "density_g_per_cm3": 4.85, "volume_Å3_per_atom": 21.63, "magnetic_order": "none", "formation_energy_with_spin_orbit_eV_per_atom": -2.136, "band_gap_with_spin_orbit_eV": 3.66, "least_direct_gap_with_spin_orbit_eV": 3.66, "dimensions_of_bonding": 3, "is_polar": true, "nearest_neighbours_Å": {"Te–O": 1.84, "Te–F": 2.02, "Cs–O": 2.83}, "neighbours": {"Cs1": "6 O (3 at 3.21 and 3 at 3.61 Å) and 6 F (3 at 3.25 and 3 at 3.57 Å) [distorted CsO₆F₆ cuboctahedron]", "Cs2": "3 O at 2.83 Å and 3 F at 2.92 Å [CsO₃F₃ octahedron]", "Cs3": "6 O (3 at 3.23 and 3 at 3.59 Å) and 6 F (3 at 3.25 and 3 at 3.56 Å) [distorted CsO₆F₆ cuboctahedron]", "Te": "3 O at 1.84 Å and 3 F at 2.02 Å", "O": "1 Te at 1.84 Å and 5 Cs (1 at 2.83 and 4 at 3.21 to 3.61 Å)", "F": "1 Te at 2.02 Å and 5 Cs at 2.92 to 3.57 Å"}, "shortest_distances_of_other_pairs_Å": {"Cs–Cs": 3.99, "Cs–Te": 4.01}, "lowest_mixture_of_other_formulas": [{"formula": "CsF", "space_group": "Fm-3m", "share_of_atoms": 0.44, "formation_energy_eV_per_atom": -2.856, "structure_is_from": "the Materials Project"}, {"formula": "CsTe2O6", "space_group": "R-3m", "share_of_atoms": 0.36, "formation_energy_eV_per_atom": -1.29, "structure_is_from": "the Materials Project"}, {"formula": "Cs2TeO2F4", "space_group": "C2/m", "share_of_atoms": 0.18, "formation_energy_eV_per_atom": -2.255, "structure_is_from": "Alexandria"}, {"formula": "O2", "space_group": "C2/m", "share_of_atoms": 0.02, "formation_energy_eV_per_atom": -0.028, "structure_is_from": "the Materials Project"}], "energy_above_that_mixture_meV_per_atom": -15}, "structure": {"cell": {"a": 6.742, "c": 16.484}, "sites": [["Cs", "3a", 0, 0, 0], ["Cs", "3a", 0, 0, 0.2422], ["Cs", "3a", 0, 0, 0.4956], ["Te", "3a", 0, 0, 0.7565], ["O", "9b", 0.0519, 0.4991, 0.4717], ["F", "9b", 0.1851, 0.7668, 0.3383]], "relaxed_in": "r²SCAN", "before_relaxation": {"source": "a guess, made by putting other elements into another crystal's structure, and relaxing or resizing it with learned potentials", "space_group": "R3", "cell": {"a": 6.744, "c": 16.405}, "sites": [["Cs", "3a", 0, 0, 0], ["Cs", "3a", 0, 0, 0.2433], ["Cs", "3a", 0, 0, 0.4957], ["Te", "3a", 0, 0, 0.7581], ["O", "9b", 0.0499, 0.5028, 0.4734], ["F", "9b", 0.1891, 0.7715, 0.3391]]}}, "notes_on_the_results": {"notes": ["The relaxed crystal is itself among the listed phases, one built by analogy with a form of Rb₃TeO₃F₃.", "No moments survive from a start with parallel spins.", "The band gap is direct, at Γ."]}, "run_times": {"relaxation_and_ground_state": ["The learned potential PET-MAD, first guess at the structure, which DFT may not use (10 atoms): 11 s on 4 vCPUs (Intel Xeon).", "r²SCAN single point, 3 runs (10 atoms): from 5 s (3×3×3 k-mesh) to 18 s (6×6×6 k-mesh) on 4 vCPUs (Intel Xeon), summing to 37 s.", "r²SCAN relaxation (10 atoms, 50 k-points, 9 steps): 32 s on 4 vCPUs (Intel Xeon).", "r²SCAN single point with band energies, 2 runs (10 atoms, 50 k-points): 8 s (bands at 3 k-points) and 11 s (bands at 40 k-points) on 4 vCPUs (Intel Xeon).", "r²SCAN+SOC single point with band energies (10 atoms, 3×3×3 k-mesh, bands at 8 k-points): 17 s on 4 vCPUs (Intel Xeon).", "Together these used 7.7 vCPU-minutes."]}}